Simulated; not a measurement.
{"formula": "Li3Mn3CrO8", "space_group": "C2/m", "property": "orbital make-up of the electronic states", "method": {"name": "r²SCAN+U (U = 1.7 eV on Mn and 1 eV on Cr), with Löwdin's projections of the states", "program": "our DFT code", "known_error": "In our tests on eleven compounds of Cr to Ni, VASP's U, which acts on other orbitals than our DFT code's, gave the d states 1 to 9 points more of the valence edge, in one made the lowest empty state another band's, and moved the d states' centre up by up to 0.4 eV and the anion's p down by up to 0.6 in the five where those were compared, while another choice of orbitals often changes a share by 10 to 60% of itself."}, "notes": ["Our DFT code projects the states on free atoms' orbitals, made orthogonal by Löwdin's method, and our own script averages over energy, so counts and shares are approximate.", "A shell's centre is the mean energy of the middle 80% of its filled states, over all its element's atoms, and its marks are the means around their 10% and 90% points. Its count includes its share of the bonds, so a formally empty shell has one too.", "What a shell has below the lowest energy that is counted, as in the 2s bands of N, O and F, is left out, so its count can be short.", "Energies are from the valence-band top, and states are counted down to −12 eV. A shell may have gaps between its marks, so its centre is a mean and needn't be a level. Weight in a distant band can pull a mark far out, and the centre too.", "The U lowers the filled states of the shell that it acts on and raises the empty ones, so these figures depend on its size.", "The shares of the highest filled and the lowest empty state are means over any states that are degenerate with them. Those within 0.3 eV can differ, since a flatter band nearby can outweigh that state.", "The rest of the states lies in shells that aren't named, such as most elements' outer s, or in no orbital, as between the atoms. Most metals' empty p shells aren't projected on, so their neighbours' counts and shares take in part of that weight.", "The remaining notes are on the crystal's structure and ground state.", "In our tests on oxides, the gap in r²SCAN with a U missed measured ones by 0.5 eV on average, and was about as often too wide as too narrow.", "r²SCAN+U can choose the wrong magnetic order, or give one to a crystal that really has none."], "caution": "The crystal's structure or ground state is in some doubt; see the notes after the results.", "structure": {"cell": {"a": 10.017, "b": 5.885, "c": 6.022, "beta": 126.38}, "sites": [["Li", "2a", 0, 0, 0], ["Li", "4e", 0.25, 0.25, 0], ["Mn", "2d", 0, 0.5, 0.5], ["Mn", "4f", 0.25, 0.25, 0.5], ["Cr", "2c", 0, 0, 0.5], ["O", "4i", 0.2422, 0, 0.7018], ["O", "4i", 0.2642, 0, 0.2484], ["O", "8j", 0.0085, 0.254, 0.2927]], "relaxed_in": "r²SCAN+U (U = 1.7 eV on Mn and 1 eV on Cr)", "starting_structure": "a calculated one from the Alexandria database"}, "values": {"filled_shells": {"Mn 3d": {"electrons_per_atom": 4.9, "centre_eV": -4.36, "lower_mark_eV": -6.6, "upper_mark_eV": -1.6}, "Cr 3d": {"electrons_per_atom": 4.1, "centre_eV": -2.52, "lower_mark_eV": -5.9, "upper_mark_eV": -0.6}, "O 2p": {"electrons_per_atom": 5.1, "centre_eV": -3.89, "lower_mark_eV": -6.1, "upper_mark_eV": -1.8}}, "shares_within_0.3_eV_of_the_valence_band_top_percent": {"O 2p": 51, "Mn 3d": 43, "Cr 3d": 2, "the rest": 4}, "shares_within_0.3_eV_of_the_conduction_band_bottom_percent": {"Mn 3d": 57, "O 2p": 35, "the rest": 7}, "shares_of_the_highest_filled_state_percent": {"O 2p": 52, "Mn 3d": 43, "Cr 3d": 4, "the rest": 2}, "shares_of_the_lowest_empty_state_percent": {"Mn 3d": 59, "O 2p": 32, "the rest": 9}}, "ground_state": {"method": "r²SCAN+U", "program": "our DFT code", "energy_above_hull_meV_per_atom": 81, "magnetic_order": "antiferromagnetic", "kind_of_order_is_decided_in_this_method": false}, "notes_on_the_results": {"notes": ["The remaining notes are on the crystal's structure and ground state.", "The magnetic order is undecided, since the lowest states are too close to rank with confidence.", "The electrons with a U may settle in several states, and this is the lowest that a search found in this cell."]}, "run_times": {"this_property": ["Our DFT code, r²SCAN+U single point with density of states (30 atoms, 108 k-points, 726-point k-mesh for the density of states, spin-polarised): 3.3 min on 16 vCPUs (Intel Xeon)."]}}